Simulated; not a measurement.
{"formula": "Ba6AsP2O", "space_group": "P2_1/c", "property": "relaxed structure and formation energy", "method": {"name": "r²SCAN+rVV10", "program": "dft", "known_error": "On compounds with a large volume per atom in our tests, it missed measured formation enthalpies by 0.06 eV per atom and volumes by 1.7% on average. Its competing phases and elements may have used any of our builds. Put on one zero, their energies agreed within 0.13 meV per atom in nine of ten, but about one magnetic run in fifty ended in another state."}, "notes": ["The hull is built from a list of measured and predicted phases of these elements, in the same method. Most of those were relaxed by a learned potential and then loosely by DFT, which in a few left the potential's cell as it was.", "The states at the Fermi level are averaged over about 0.1 eV.", "A label such as Ba1 counts that element's sites, in the structure's order.", "The formation energy is relative to bcc Ba, grey As, black P (measured enthalpies usually start from red P or else from white P, which lies higher) and O₂ molecules.", "Our list of phases has no other structure of this formula, so none was compared."], "caution": "Some of these results are doubtful; see the notes after them.", "values": {"formation_energy_eV_per_atom": -1.442, "energy_above_hull_meV_per_atom": 111, "cohesive_energy_eV_per_atom": 4.08, "band_gap_eV": 0.0, "states_at_fermi_level_per_eV_per_atom": 0.31, "unenhanced_sommerfeld_coefficient_mJ_per_K2_per_mol_of_atoms": 0.72, "density_g_per_cm3": 4.79, "volume_Å3_per_atom": 33.88, "magnetic_order": "ferromagnetic", "kind_of_order_is_decided_in_this_method": false, "net_moment_μB_per_formula_unit": 0.99, "dimensions_of_bonding": 3, "is_polar": false, "nearest_neighbours_Å": {"Ba–O": 2.69, "Ba–As": 3.13, "Ba–P": 3.22}, "neighbours": {"Ba1": "1 O at 2.85 Å, 1 As at 3.13 Å and 2 P at 3.24 and 3.26 Å [BaOAsP₂, with angles of 87 to 139°]", "Ba2": "1 O at 2.69 Å, 2 P at 3.22 and 3.31 Å and 1 As at 3.23 Å [BaOP₂As, with angles of 86 to 140°]", "Ba3": "1 O at 2.86 Å, 1 As at 3.14 Å, 3 P (1 at 3.26, 1 at 3.34 and 1 at 3.86 Å) and 4 Ba at 3.81 to 4.04 Å", "As": "6 Ba (2 at 3.13, 2 at 3.14 and 2 at 3.23 Å)", "P": "7 Ba (6 at 3.22 to 3.34 and 1 at 3.86 Å)", "O": "6 Ba (2 at 2.69, 2 at 2.85 and 2 at 2.86 Å)"}, "lowest_mixture_of_other_formulas": [{"formula": "Ba4P2O", "space_group": "Cmce", "share_of_atoms": 0.35, "formation_energy_eV_per_atom": -1.722, "structure_is_from": "the Materials Project"}, {"formula": "Ba4As2O", "space_group": "I4mm", "share_of_atoms": 0.35, "formation_energy_eV_per_atom": -1.807, "structure_is_by_analogy": true}, {"formula": "Ba5P3", "space_group": "P6_3/mcm", "share_of_atoms": 0.267, "formation_energy_eV_per_atom": -1.191, "structure_is_by_analogy": true}, {"formula": "Ba", "share_of_atoms": 0.033}], "energy_above_that_mixture_meV_per_atom": 111}, "structure": {"cell": {"a": 7.421, "b": 8.303, "c": 13.027, "beta": 122.4}, "sites": [["Ba", "4e", 0.121, 0.0528, 0.2678], ["Ba", "4e", 0.2754, 0.6719, 0.0695], ["Ba", "4e", 0.4107, 0.2002, 0.0718], ["As", "2a", 0, 0, 0], ["P", "4e", 0.3039, 0.0982, 0.7546], ["O", "2d", 0.5, 0, 0.5]], "relaxed_in": "r²SCAN+rVV10", "before_relaxation": {"source": "a calculated one from the Alexandria database", "space_group": "P2_1/c", "cell": {"a": 7.527, "b": 8.241, "c": 13.313, "beta": 119.51}, "sites": [["Ba", "4e", 0.1051, 0.0535, 0.26], ["Ba", "4e", 0.2926, 0.6724, 0.0807], ["Ba", "4e", 0.4068, 0.2036, 0.0716], ["As", "2a", 0, 0, 0], ["P", "4e", 0.3169, 0.0976, 0.7635], ["O", "2d", 0.5, 0, 0.5]]}}, "notes_on_the_results": {"notes": ["DFT reaches this structure both by itself and after a learned potential has taken the relaxation's first steps. No distortion of lower symmetry was looked for, except any that an order of spins or orbitals brings, so the crystal may be unstable against one.", "Through its 1 As, 2 P and 1 O, Ba1 shares edges with 4 Ba, and corners with 14 Ba (Ba–O/As/P–Ba 86 to 180°). Through its 1 As, 2 P and 1 O, Ba2 shares edges with 5 Ba, and corners with 12 Ba (Ba–O/As/P–Ba 87 to 180°). Through its 1 As, 3 P and 1 O, Ba3 shares edges with 8 Ba, and corners with 12 Ba (Ba–O/As/P–Ba 90 to 180°).", "The magnetic order is undecided, since a rougher run with opposed spins, which are slight within the atomic spheres, ended near or below parallel spins and wasn't followed up. DFT often gives a metal weak moments that the real one lacks, so this one's may not be real."]}, "run_times": {"relaxation_and_ground_state": ["The learned potential PET-MAD, first guess at the structure, which DFT may not use (20 atoms): 14 s on 4 vCPUs (AMD EPYC).", "r²SCAN+rVV10 single point, 13 runs: from 14 s (20 atoms, 72 k-points, light settings) to 98 s (20 atoms, 72 k-points, spin-polarised, light settings) on 16 vCPUs (Intel Xeon), summing to 9.2 min.", "r²SCAN+rVV10 relaxation, 4 runs (20 atoms): from 33 s (24 k-points, spin-polarised, 2 steps) to 1.9 min (60 k-points, spin-polarised, 6 steps) on 16 vCPUs (Intel Xeon), summing to 4.3 min.", "r²SCAN+rVV10 single point with band energies, 3 runs (20 atoms, 140 k-points, spin-polarised): from 67 s (bands at 10 k-points) to 2.3 min (bands at 134 k-points) on 16 vCPUs (Intel Xeon), summing to 4.7 min.", "Together these used 4.9 vCPU-hours."]}}